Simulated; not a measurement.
{"formula": "TiSnO4", "space_group": "I4_1md", "property": "spontaneous polarisation and its reversal", "method": {"name": "r²SCAN, by the Berry phase along a path from a relaxed non-polar structure, at 0 K", "program": "The DFT code, with our own scripts for that structure, the path, the branch and the barrier", "known_error": "In our tests on 22 ferroelectric phases, the polarisation at 0 K was typically 28% from the one measured at finite temperature and usually too high, by half or more in all five with barriers under 5 meV per atom. At worst it was 6.6 times the measured one in SrBi₂Ta₂O₉ and 3.5 times in Sn₂P₂S₆, or 1.9 and 2.3 times other published values, which we took up only after seeing those misses. No measurement tests the barrier or the field."}, "notes": ["The polarisation by this route is the change from the reference, a non-polar structure halfway to the reversed crystal, on the one branch that the Berry phase follows over 10 points of a path from there to the crystal, which are interpolated and not relaxed. It is the charge that this route carries, and one that moves other atoms, or turns whole molecules, can give another size or the opposite sign.", "The reference was relaxed with its symmetry held, and is given with its own axes, origin and order of sites.", "The shifts of the crystal's sites run from the reference to the crystal, and are measured from the mean of the O atoms.", "The ideal field comes from the path's steepest slope of the energy against the polarisation, with the whole crystal turning over at once. Real crystals switch at far lower fields, by moving the walls between domains, if they don't break down first.", "Where a cation has a lone pair, as Pb, Bi and Sn can, r²SCAN can greatly overstate the polar distortion, as it did in PbTiO₃ and Sn₂P₂S₆.", "The values leave out spin–orbit coupling.", "The remaining notes are on the crystal's structure and ground state.", "The gap in r²SCAN is typically 20 to 30% too narrow, by our tests."], "caution": "Some of these results are doubtful; see the notes after them.", "values": {"spontaneous_polarisation_μC_per_cm2": null, "switching_barrier_upper_bound_meV_per_atom": 230, "polar_well_depth_upper_bound_meV_per_atom": 193, "ideal_switching_field_upper_bound_MV_per_cm": 65.8, "polarisation_by_this_route_μC_per_cm2": 149, "its_components_along_the_axes_μC_per_cm2": {"c": 149}, "quanta_between_branches_μC_per_cm2": {"c": 73.2}, "shifts_along_the_polarisation_Å": {"Ti": 0.79, "Sn": 0.77, "O1": 0.43, "O2": -0.43}, "reference_band_gap_eV": 3.43, "reference_energy_above_the_crystal_meV_per_atom": 193, "reference_structure": {"space_group": "I4_1/amd", "origin_choice": 2, "cell": {"a": 6.626, "c": 6.599}, "sites": [["Ti", "4a", 0, 0.75, 0.125], ["Sn", "4b", 0, 0.25, 0.375], ["O", "16h", 0, 0.0481, 0.6911]]}}, "structure": {"cell": {"a": 6.618, "c": 6.177}, "sites": [["Ti", "4a", 0, 0, 0], ["Sn", "4a", 0, 0, 0.4978], ["O", "8b", 0, 0.1932, 0.7589], ["O", "8b", 0, 0.1965, 0.2363]], "relaxed_in": "r²SCAN", "starting_structure": "a calculated one from the Alexandria database"}, "ground_state": {"method": "r²SCAN", "program": "dft", "energy_above_hull_meV_per_atom": 49, "magnetic_order": "none"}, "notes_on_the_results": {"notes": ["The polarisation is given as this route's and not as the crystal's, since the crystal nearly has a centre of symmetry but for the order of its elements. The route takes ions to other sites, and the crystal's own distortion may give far less.", "The path has a hump, 55% of the way from the crystal to the reference. It may be far smaller or absent on a better path, and another route could be easier. Without the hump, the barrier would be the reference's own height.", "The path has a gap at every point that was calculated.", "The search went on to far references, which take a large shear, or a shift of over 1.2 Å for some atom or 0.56 Å as a root mean square. Their paths' values are printed only for comparison, since a real crystal may well not switch by so long a route.", "A far one, in space group Imma, lies 352 meV per atom above the crystal. Its unrelaxed path's barrier is 352 meV per atom, and it carries 2.6 μC/cm².", "The remaining notes are on the crystal's structure and ground state.", "Another structure of this formula, one from the Materials Project in space group Cmmm, lies 24 meV per atom below the crystal."]}, "run_times": {"this_property": ["r²SCAN relaxation, 6 runs (12 atoms): from 7 s (75 k-points, 2 steps) to 21 s (4×4×4 k-mesh, 13 steps) on 4 vCPUs (AMD EPYC), summing to 74 s.", "r²SCAN relaxation (12 atoms, 6×6×6 k-mesh, 2 steps): 5 s on 16 vCPUs (AMD EPYC).", "r²SCAN single point, 2 runs (12 atoms): 10 s (256 k-points) and 13 s (320 k-points) on 4 vCPUs (AMD EPYC).", "r²SCAN single point with band energies, 4 runs (12 atoms): from 5 s (4×4×4 k-mesh, bands at 3 k-points) to 11 s (75 k-points, bands at 95 k-points) on 4 vCPUs (AMD EPYC), summing to 31 s.", "r²SCAN single point with Berry-phase polarisation, 23 runs (12 atoms): from 22 s (6×6×6 k-mesh) to 1.7 min (7×7×7 k-mesh) on 4 vCPUs, summing to 18 min.", "Together these used 81 vCPU-minutes."]}}